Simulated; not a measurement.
{"formula": "RuCuZnAl", "space_group": "Pmmm", "property": "relaxed structure and formation energy", "method": {"name": "r²SCAN", "program": "dft", "known_error": "On alloys and other crystals with few anions or none in our tests, it missed measured formation enthalpies by 0.05 eV per atom and volumes by 1.5% on average. Its competing phases and elements may have used any of our builds. Put on one zero, their energies agreed within 0.13 meV per atom in nine of ten, but about one magnetic run in fifty ended in another state."}, "notes": ["A learned potential took the relaxation's first steps, and DFT finished it. No distortion of lower symmetry was looked for, except any that an order of spins or orbitals brings, so the crystal may be unstable against one.", "The hull is built from a list of measured and predicted phases of these elements, in the same method. Most of those were relaxed by a learned potential and then loosely by DFT, which in a few left the potential's cell as it was.", "In our tests the cohesive energies of 22 transition metals missed by 0.4 eV per atom on average, and a compound carries its elements' errors in proportion.", "The states at the Fermi level are averaged over about 0.1 eV.", "The formation energy is relative to hcp Ru, fcc Cu, hcp Zn and fcc Al.", "Our list of phases has no other structure of this formula, so none was compared."], "values": {"formation_energy_eV_per_atom": -0.356, "energy_above_hull_meV_per_atom": 58, "cohesive_energy_eV_per_atom": 4.17, "band_gap_eV": 0.0, "states_at_fermi_level_per_eV_per_atom": 0.31, "unenhanced_sommerfeld_coefficient_mJ_per_K2_per_mol_of_atoms": 0.74, "density_g_per_cm3": 8.24, "volume_Å3_per_atom": 12.94, "magnetic_order": "none", "dimensions_of_bonding": 3, "is_polar": false, "nearest_neighbours_Å": {"Cu–Zn": 2.54, "Ru–Al": 2.54}, "neighbours": {"Ru": "4 Al at 2.54 Å, 4 Zn at 2.59 Å, 4 Cu at 2.88 Å and 2 Ru at 3.12 Å", "Cu": "4 Zn at 2.54 Å, 4 Al at 2.59 Å and 4 Ru at 2.88 Å", "Zn": "4 Cu at 2.54 Å, 4 Ru at 2.59 Å and 4 Al at 2.88 Å", "Al": "4 Ru at 2.54 Å, 4 Cu at 2.59 Å and 4 Zn at 2.88 Å"}, "shortest_distances_of_other_pairs_Å": {"Cu–Cu": 3.12, "Zn–Zn": 3.12, "Al–Al": 3.12}, "lowest_mixture_of_other_formulas": [{"formula": "Ru5CuAl6", "space_group": "Immm", "share_of_atoms": 0.5, "formation_energy_eV_per_atom": -0.708, "structure_is_from": "Alexandria"}, {"formula": "Cu3Zn", "space_group": "Pm-3m", "share_of_atoms": 0.219, "formation_energy_eV_per_atom": -0.076, "structure_is_by_analogy": true}, {"formula": "RuZn3", "space_group": "I4/mmm", "share_of_atoms": 0.167, "formation_energy_eV_per_atom": -0.175, "structure_is_from": "the Materials Project"}, {"formula": "Cu5Zn8", "space_group": "I-43m", "share_of_atoms": 0.114, "formation_energy_eV_per_atom": -0.126, "structure_is_from": "the Materials Project"}], "energy_above_that_mixture_meV_per_atom": 58}, "structure": {"cell": {"a": 3.124, "b": 4.004, "c": 4.14}, "sites": [["Ru", "1a", 0, 0, 0], ["Cu", "1g", 0, 0.5, 0.5], ["Zn", "1d", 0.5, 0, 0.5], ["Al", "1f", 0.5, 0.5, 0]], "relaxed_in": "r²SCAN", "before_relaxation": {"source": "a calculated one from the Alexandria database", "space_group": "Pmmm", "cell": {"a": 3.155, "b": 4.048, "c": 4.196}, "sites": [["Ru", "1a", 0, 0, 0], ["Cu", "1g", 0, 0.5, 0.5], ["Zn", "1d", 0.5, 0, 0.5], ["Al", "1f", 0.5, 0.5, 0]]}}, "notes_on_the_results": {"notes": ["No lower state came from starting with parallel or opposed spins."]}, "run_times": {"relaxation_and_ground_state": ["The learned potential PET-MAD, first guess at the structure, which DFT may not use (4 atoms): 13 s on 4 vCPUs (AMD EPYC).", "r²SCAN single point, 10 runs: from 4 s (4 atoms, 576 k-points, spin-polarised, light settings) to 11 s (8 atoms, 288 k-points, spin-polarised, light settings) on 4 vCPUs (AMD EPYC), summing to 80 s.", "r²SCAN relaxation (4 atoms, 756 k-points, 6 steps): 9 s on 4 vCPUs (AMD EPYC).", "r²SCAN relaxation (4 atoms, 3,960 k-points, 5 steps): 12 s on 16 vCPUs (AMD EPYC).", "r²SCAN single point with band energies (4 atoms, 882 k-points, bands at 654 k-points): 23 s on 4 vCPUs (Intel Xeon).", "Together these used 12 vCPU-minutes."]}}